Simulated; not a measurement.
{"formula": "Ba6Bi3Sb", "space_group": "P2_1/c", "property": "orbital make-up of the electronic states", "method": {"name": "r²SCAN+rVV10, with Löwdin's projections of the states", "program": "our DFT code", "known_error": "In our tests on 61 crystals, our DFT code and VASP agreed within 0.05 eV on a centre and 1 point on a share nine times in ten, but another choice of orbitals often changes a share by 10 to 60% of itself, and typically moves a centre by 0.1 eV, or by 0.3 for an early metal's d and 0.7 for a metal's p."}, "notes": ["Our DFT code projects the states on free atoms' orbitals, made orthogonal by Löwdin's method, and our own script averages over energy, so counts and shares are approximate.", "A shell's centre is the mean energy of the middle 80% of its filled states, over all its element's atoms, and its marks are the means around their 10% and 90% points. Its count includes its share of the bonds, so a formally empty shell has one too.", "Energies are from the valence-band top, and states are counted down to −17 eV. A shell may have gaps between its marks, so its centre is a mean and needn't be a level. Weight in a distant band can pull a mark far out, and the centre too.", "The shares of the highest filled and the lowest empty state are means over any states that are degenerate with them. Those within 0.3 eV can differ, since a flatter band nearby can outweigh that state.", "The empty d shell of Ba is projected on for the shares, and not for the counts.", "The d shell of Ba is wide enough to take in part of the neighbours' states, so its weight in the filled states can be too high.", "These states are calculated without spin–orbit coupling, which would split Ba 5p, Bi 6p and Sb 5p, and could mix or swap the make-up of the band edges.", "The remaining notes are on the crystal's structure and ground state.", "The ground state's two gaps alone don't show whether spin–orbit coupling has inverted the bands.", "Without spin–orbit coupling, the gap in r²SCAN+rVV10 of a compound of Pb, Bi or Po can be far wider than the real one, as it is in PbTe and Bi₂Te₃.", "With spin–orbit coupling a gap in r²SCAN+rVV10 is usually too narrow, unless the bands are inverted, so it needn't be nearer the real one than the gap without."], "caution": "Some of these results are doubtful; see the notes after them.", "structure": {"cell": {"a": 8.68, "b": 9.332, "c": 14.899, "beta": 125.49}, "sites": [["Ba", "4e", 0.1108, 0.1832, 0.4275], ["Ba", "4e", 0.2457, 0.6869, 0.4255], ["Ba", "4e", 0.4102, 0.0845, 0.2517], ["Bi", "2a", 0, 0, 0], ["Bi", "4e", 0.2209, 0.0826, 0.7493], ["Sb", "2d", 0.5, 0, 0.5]], "relaxed_in": "r²SCAN+rVV10", "starting_structure": "a calculated one from the Alexandria database"}, "values": {"filled_shells": {"Ba 5p": {"electrons_per_atom": 6.0, "centre_eV": -13.42, "lower_mark_eV": -13.6, "upper_mark_eV": -13.3}, "Bi 6s": {"electrons_per_atom": 1.9, "centre_eV": -9.15, "lower_mark_eV": -9.6, "upper_mark_eV": -9.1}, "Bi 6p": {"electrons_per_atom": 4.9, "centre_eV": -0.6, "lower_mark_eV": -1.4, "upper_mark_eV": -0.1}, "Sb 5s": {"electrons_per_atom": 1.8, "centre_eV": -7.56, "lower_mark_eV": -8.2, "upper_mark_eV": -7.5}, "Sb 5p": {"electrons_per_atom": 5.0, "centre_eV": -0.77, "lower_mark_eV": -1.5, "upper_mark_eV": -0.2}}, "shares_within_0.3_eV_of_the_valence_band_top_percent": {"Bi 6p": 57, "Ba 5d": 25, "Sb 5p": 14, "the rest": 4}, "shares_within_0.3_eV_of_the_conduction_band_bottom_percent": {"Ba 5d": 34, "Bi 6p": 9, "Bi 6s": 8, "Sb 5s": 2, "Sb 5p": 1, "the rest": 45}, "shares_of_the_highest_filled_state_percent": {"Bi 6p": 65, "Ba 5d": 25, "Sb 5p": 5, "the rest": 5}, "shares_of_the_lowest_empty_state_percent": {"Ba 5d": 24, "Bi 6s": 11, "Bi 6p": 4, "Sb 5s": 3, "the rest": 57}}, "ground_state": {"method": "r²SCAN+rVV10", "program": "our DFT code", "energy_above_hull_meV_per_atom": 89, "magnetic_order": "none"}, "notes_on_the_results": {"notes": ["The highest energy at which Ba 5p holds most of the states is −13.19 eV, and the next band begins 3.80 eV above that.", "The rest of the states lies in shells that aren't named, such as most elements' outer s, or in no orbital, as between the atoms. At the conduction-band bottom it is so large that the named shells are a poor description. Most metals' empty p shells aren't projected on, so their neighbours' counts and shares take in part of that weight."]}, "run_times": {"this_property": ["Our DFT code, r²SCAN+rVV10 single point with density of states, 2 runs (20 atoms, 48 k-points, 210-point k-mesh for the density of states): 1.9 to 2.5 min each on 16 vCPUs (AMD EPYC).", "Of these, the runs added for the analysis of the shells (methods run: r²SCAN+rVV10) used 30 vCPU-minutes.", "Of these, the runs added for the analysis of the band edges (methods run: r²SCAN+rVV10) used 40 vCPU-minutes.", "A calculation may also rest on runs that weren't added for it."]}}